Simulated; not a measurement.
{"material": "amorphous Ge₃₆As₃₀Te₃₄", "nominal_atomic_percent": {"As": 30.0, "Ge": 36.0, "Te": 34.0}, "how_its_cells_were_made": "A learned potential (a NEP) cooled 6 melts of about 100 atoms (starting temperature 1200 K) at 0.7 K/ps, under 0.3 GPa, and another, PET-MAD, annealed them. VASP, in r²SCAN+rVV10 without spin, then relaxed each glass's atoms and volume at 0 K. The melts were cooled under a load, which was chosen to bring six trial glasses near their measured densities. So fast a quench leaves more disorder than a real glass has, and the composition may really crystallise or unmix.", "cell": "Number 3 of 6. One cell's values scatter about the glass's.", "atoms_in_the_cell": {"As": 30, "Ge": 36, "Te": 34}, "structure": {"method": "A learned potential's quench, last relaxed in r²SCAN+rVV10 by our DFT code.", "cubic_cell_side_angstrom": 14.211, "positions_angstrom": {"As": [[4.98, 7.79, 3.84], [3.14, 8.3, 0.23], [3.9, 13.04, 7.58], [3.54, 14.17, 11.08], [3.93, 11.16, 12.74], [6.6, 10.73, 9.74], [12.1, 4.68, 11.03], [4.61, 0.84, 2.59], [13.12, 0.71, 2.73], [8.21, 0.35, 12.98], [13.97, 1.9, 13.19], [0.08, 6.76, 8.06], [1.29, 5.33, 12.34], [11.26, 8.49, 9.63], [0.16, 7.57, 12.17], [2.68, 11.77, 10.7], [2.15, 8.47, 11.01], [1.71, 5.78, 2.63], [4.92, 13.44, 12.99], [9.08, 7.51, 10.23], [8.53, 6.06, 8.3], [3.05, 9.33, 4.12], [10.79, 2.77, 13.23], [13.7, 14.2, 0.49], [9.85, 1.07, 0.52], [3.15, 6.15, 10.82], [6.21, 10.27, 12.13], [7.17, 13.08, 10.22], [3.78, 13.28, 4.04], [2.82, 2.27, 3.57]], "Ge": [[9.99, 5.2, 4.83], [11.07, 3.56, 9.07], [13.84, 10.68, 4.33], [5.29, 7.59, 1.3], [1.33, 8.76, 8.71], [3.54, 2.63, 10.64], [3.36, 0.05, 0.55], [1.95, 5.32, 8.75], [10.0, 5.82, 11.75], [6.58, 9.63, 3.6], [9.18, 11.84, 3.98], [12.46, 12.6, 3.42], [7.55, 0.94, 5.6], [2.35, 2.45, 6.33], [11.52, 10.84, 7.47], [1.27, 0.19, 3.51], [0.39, 3.57, 2.76], [0.81, 6.06, 5.23], [4.31, 11.08, 8.96], [2.57, 5.93, 0.19], [3.65, 11.27, 2.65], [5.55, 13.43, 5.78], [8.76, 4.19, 13.24], [1.84, 8.25, 2.29], [7.73, 6.53, 4.67], [3.99, 4.61, 3.36], [1.56, 11.63, 5.98], [9.71, 1.49, 11.38], [13.02, 6.81, 10.2], [8.26, 2.55, 2.79], [11.84, 12.77, 11.7], [5.19, 0.01, 9.26], [11.27, 9.39, 11.91], [11.46, 13.58, 14.02], [7.68, 7.94, 0.28], [10.83, 14.13, 9.84]], "Te": [[0.5, 14.14, 6.04], [5.2, 2.46, 8.42], [9.46, 11.18, 12.1], [1.16, 2.88, 9.28], [12.29, 4.35, 1.56], [12.17, 1.4, 8.14], [8.89, 13.3, 8.28], [10.96, 5.6, 7.33], [3.32, 5.31, 6.45], [13.47, 10.74, 12.19], [4.92, 4.89, 0.72], [8.35, 5.45, 1.26], [14.04, 3.57, 5.47], [0.0, 0.13, 11.32], [8.57, 3.05, 9.62], [13.81, 9.44, 1.96], [1.7, 12.24, 1.13], [10.93, 11.61, 1.43], [6.35, 3.21, 4.71], [5.98, 7.69, 12.05], [12.04, 6.33, 3.44], [5.92, 10.9, 1.41], [6.7, 2.46, 13.04], [6.96, 11.15, 5.76], [8.86, 8.53, 3.07], [11.07, 7.41, 13.59], [2.3, 2.31, 13.89], [11.01, 13.1, 5.59], [3.76, 8.84, 7.72], [10.21, 2.61, 4.67], [12.05, 9.15, 5.51], [8.03, 8.12, 6.86], [7.77, 14.02, 3.11], [0.1, 11.1, 8.23]]}}, "density": {"method": "The volume that VASP's r²SCAN+rVV10 gave after the learned potential's quench.", "known_error": "It was about 4% under the measured density in 32 chalcogenide glasses and films.", "g_per_cm3": 5.32}, "thermal_conductivity": {"method": "Calculated by the harmonic theory of Allen and Feldman, in r²SCAN+rVV10 without spin, by our plane-wave PAW DFT code. That relaxed the cell's atoms again at its volume, to 0.003 eV/Å, and found its force constants by perturbation theory, at 300 eV and Γ. They were interpolated to 4×4×4 wavevectors. The long-ranged forces of the Born charges are left out in this cell, where the filled and empty levels at that k-point, which may be a defect's, lie within 0.5 eV, and the levels there are smeared by 0.05 eV. A mode's diffusivity sums its couplings to the others by the heat flux, and we gave that sum's delta function a Gaussian's standard deviation of 0.38 meV, which is four spacings of the lower half of the modes. The modes have Bose–Einstein statistics, and the structure is frozen at every temperature. Anharmonicity, the long free paths of sound waves, any electrons' heat and a film's interfaces are left out.", "known_error": "It usually reads low, and it failed its check on changes. For about 35 chalcogenide glasses and films at room temperature, it gave a median of about 0.75 of the measured value, and 0.6 to 1.15 for eight in ten. Most bulk selenides read about 0.7, as did Ge₂Sb₂Te₅, the best-measured film, while one laboratory's films and two Te-rich glasses mostly read high. It followed the changes among bulk Ge–Ga–Se glasses, but among like tellurides it did worse than assuming none. Other temperatures are unchecked, and many such glasses soften or crystallise below 600 K.", "at_300_k_w_per_m_k": 0.156, "along_x_y_and_z_at_300_k_w_per_m_k": [0.14, 0.168, 0.158], "by_temperature_w_per_m_k": {"100 K": 0.143, "150 K": 0.15, "200 K": 0.153, "250 K": 0.155, "300 K": 0.156, "400 K": 0.156, "500 K": 0.157, "600 K": 0.157}}, "run_times": ["r²SCAN+rVV10 relaxation, perturbation theory and Allen–Feldman sums in our DFT code (100 atoms): 932 s on 16 vCPUs (AMD EPYC)."]}